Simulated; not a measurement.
{"formula": "Cu3Mg(OH)6Cl2", "space_group": "P-3m1", "property": "relaxed structure and ground state", "method": {"name": "LAK", "program": "VASP 6.6.1", "in_general": "The crystal is relaxed with density functional theory in VASP, a plane-wave PAW code, using LAK, a meta-GGA functional, with spin. DFT starts from a learned potential's guess (PET-MAD or PET-OMat) where that lies near the starting structure, and from the starting structure too where the guess goes far. A few collinear magnetic orders are tried wherever a moment survives, and the relaxation keeps the starting symmetry unless such an order lowers it. All this is at 0 K, for perfectly ordered crystals, without zero-point energy, spin–orbit coupling, a Hubbard U or long-range dispersion forces. VASP gives the energies, forces and stresses, and our own optimiser moves the atoms and the cell, with the stress corrected for the finite cutoff."}, "caution": "Some of these results are doubtful; see the notes after them.", "structure": {"cell": {"a": 6.296, "c": 5.824}, "sites": [["Cu", "3e", 0.5, 0, 0], ["Mg", "1a", 0, 0, 0], ["O", "6i", 0.1747, 0.8253, 0.1545], ["H", "6i", 0.1973, 0.8027, 0.3158], ["Cl", "2d", "1/3", "2/3", 0.625]], "relaxed_in": "LAK", "starting_structure": "a measured one from the Crystallography Open Database", "before_relaxation": {"space_group": "P-3m1", "cell": {"a": 6.273, "c": 5.747}, "sites": [["Cu", "3e", 0.5, 0, 0], ["Mg", "1a", 0, 0, 0], ["O", "6i", 0.1759, 0.8241, 0.1558], ["H", "6i", 0.203, 0.797, 0.283], ["Cl", "2d", "1/3", "2/3", 0.6364]]}}, "values": {"volume_Å3_per_atom": 11.11, "density_g_per_cm3": 3.22, "formation_energy_eV_per_atom": -1.301, "band_gap_eV": 1.64, "least_direct_gap_eV": 1.78, "magnetic_order": "ferromagnetic", "net_spin_moment_μB_per_formula_unit": 3.0, "largest_atomic_spin_moment_μB": 0.73}, "measured": ["Measured at 293 K: a = 6.273 Å and c = 5.747 Å (Malcherek and Schlüter, Acta Crystallographica B, 2007; COD 2102738). The relaxed volume is 2.1% larger. In the measured cell, the relaxed fractional coordinates put every atom but H within 0.07 Å of its measured place, and every H within 0.20 Å. A measured place of H is often rough, above all where it was found with X-rays, which hardly see H and put it too near the atom that it is bonded to."], "notes_on_the_results": {"notes": ["Relaxed Cu₃Mg(OH)₆Cl₂: space group P-3m1, 18 atoms in the primitive cell, 11.11 Å³ per atom, 3.22 g/cm³", "Neighbours: Cu has 4 O at 1.99 Å and 2 Cl at 2.84 Å [CuO₄Cl₂ octahedron, uneven bonds, angles 82 to 98°]. Mg has 6 O at 2.11 Å. O has 1 H at 0.97 Å, 2 Cu at 1.99 Å and 1 Mg at 2.11 Å. H has 1 O at 0.97 Å, and faces 1 Cl at 2.33 Å (O–H···Cl 155°). Cl has 3 H at 2.33 Å on other atoms and 3 Cu at 2.84 Å. The shortest Cu–Cu distance is 3.15 Å and Cu–Mg 3.15 Å.", "The strongest bonds, judged by their lengths, form layers, and the shortest contact between those is H–Cl at 2.33 Å. Between atoms other than H it is O–Cl at 3.24 Å.", "DFT ends in this structure both from the starting structure and from a learned potential's guess.", "Formation energy: −1.301 eV per atom, from fcc Cu (space group Fm-3m), hcp Mg (space group P6_3/mmc), O₂ molecules, H₂ molecules and Cl₂ molecules.", "Magnetism: undecided, since the lowest states are too close to rank with confidence. One has opposed spins and no net moment, and the results here are for another, which is ferromagnetic, with a net moment of 3.00 μB per formula unit (μ₀M = 0.175 T). The moments within atomic spheres, whose radii are about 0.4 of each atom's shortest bond and so grow with it, are Cu 0.73, O 0.07 μB.", "This is the lowest state found from eight collinear starts. On the structure relaxed from parallel spins, rougher runs with fewer k-points give the states these energies in meV per Cu, by the share of Cu–Cu pairs that are opposed: parallel, 0; 1/3 at 3.15 Å, 2/3 at 5.45 Å and none at 5.82 Å, +4.0; 2/3 at 3.15 Å, 1/3 at 5.45 Å and none at 5.82 Å, +7.1; 2/3 at 3.15 Å, 2/3 at 5.45 Å and none at 5.82 Å, +8.0. With each relaxed and with the full k-points, the best other state lies 2.6 meV per Cu higher. The gap depends on the order: in LAK and on the same k-points, the other state, with opposed spins and no net moment, has a gap that is 0.22 eV wider. The list leaves out further states, from +8.3 up.", "Band gap (LAK): 1.64 eV, from the top of the valence bands at Γ in the majority spin to the bottom of the conduction bands at M in the other. The least direct gap within one spin is 1.78 eV, at M."]}, "run_times": {"this_calculation": ["VASP, LAK single point, 9 runs (light settings): from 1.8 min (18 atoms, 3×3×3 k-mesh) to 10 min (36 atoms, 18 k-points, spin-polarised) on 4 vCPUs (AMD EPYC), summing to 36 min.", "VASP, LAK single point, 4 runs (36 atoms, spin-polarised, light settings): from 3.6 min (18 k-points) to 4.6 min (24 k-points) on 16 vCPUs, summing to 16 min.", "The learned potential PET-OMat, finite-difference Hessian to precondition DFT's relaxation, 5 runs: from 8 s (18 atoms) to 15 s (36 atoms) on 4 vCPUs (AMD EPYC), summing to 54 s.", "VASP, LAK relaxation, 4 runs (18 atoms, spin-polarised): from 7.2 min (144 k-points, 3 steps) to 8.4 min (18 k-points, 9 steps) on 16 vCPUs, summing to 31 min.", "VASP, LAK relaxation (36 atoms, 72 k-points, spin-polarised, 4 steps): 39 min on 32 vCPUs (AMD EPYC).", "VASP, LAK single point with band energies (18 atoms, 144 k-points, bands at 67 k-points, spin-polarised): 11 min on 16 vCPUs (AMD EPYC).", "Together these used 39 vCPU-hours."]}}